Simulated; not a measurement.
{"formula": "YWN3", "space_group": "Ama2", "property": "second-order optical susceptibility", "method": {"name": "r²SCAN perturbation theory to third order, for the electrons at low frequency with the ions held", "program": "The DFT code, with our own scripts for the figures over directions", "known_error": "In our tests on 17 crystals with gaps over 1.5 eV in r²SCAN, a main entry was typically 15% from the one measured with infrared light and at worst 3 times it, in NaNO₂, and small entries were far rougher."}, "notes": ["The response has local fields but no excitons, and keeps r²SCAN's own gap, which is about 1.8 eV on its k-mesh, though a mesh can miss the band edges.", "d is half of χ⁽²⁾, in Voigt's notation with x, y and z along a, b and c. Symmetry, and Kleinman's at low frequency, gives the entries that aren't listed, and all change sign in the inverted crystal.", "A powder's d is Kurtz and Perry's root mean square over orientations, which ignores phase matching. The largest d is a size, without its sign.", "A direction in square brackets is a lattice vector's.", "The values leave out spin–orbit coupling.", "The remaining notes are on the crystal's structure and ground state.", "The gap in r²SCAN is typically 20 to 30% too narrow, by our tests."], "caution": "The crystal's structure or ground state is in some doubt; see the notes after the results.", "structure": {"cell": {"a": 3.746, "b": 14.556, "c": 5.427}, "sites": [["Y", "4b", 0.25, 0.1704, 0], ["W", "4b", 0.25, 0.4117, 0.0486], ["N", "4b", 0.25, 0.0553, 0.6384], ["N", "4b", 0.25, 0.3033, 0.2284], ["N", "4b", 0.25, 0.3827, 0.7273]], "relaxed_in": "r²SCAN", "starting_structure": "a calculated one from the Materials Project"}, "values": {"powder_d_pm_per_V": 11.3, "largest_d_with_pump_and_harmonic_polarised_alike_pm_per_V": 17.1, "light_polarised_for_that_d": "along [012]", "d_pm_per_V": {"d32": 14.8, "d31": 7.48, "d33": 0.05}, "refractive_indices_for_light_polarised": {"along a": 2.719, "along b": 2.537, "along c": 2.53}, "miller_ratio_pm_per_V": 0.06}, "ground_state": {"method": "r²SCAN", "program": "dft", "energy_above_hull_meV_per_atom": 35, "magnetic_order": "none"}, "notes_on_the_results": {"notes": ["Miller's ratio is the powder's d over the cube of the mean linear susceptibility. The run bounds its own numerical error at 0.05 pm/V in an entry of d.", "The remaining notes are on the crystal's structure and ground state.", "The crystal lies 35 meV per atom above another structure of this formula, one from our own calculations in space group Pnma."]}, "run_times": {"this_property": ["r²SCAN DFPT Raman tensors and χ⁽²⁾ with their ground state (10 atoms, 150 k-points, further k-points of its own for the field's response): 1.9 min on 16 vCPUs (Intel Xeon)."]}}